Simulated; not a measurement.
{"formula": "GaIrCl6", "space_group": "C2", "property": "band gap", "method": {"name": "HSE06, without phonons or spin–orbit coupling, but for the values that name the coupling", "program": "dft", "known_error": "We have no test on such crystals, and in our tests on nine compounds of Pd, Pt or Ir without moments, none an oxide, fluoride or chloride, HSE06 missed the measured gap by 0.3 eV on average, either way."}, "notes": ["If this gap lies between the filled and the empty d levels of Ir, excitations within that shell can absorb light far below it.", "The change that spin–orbit coupling makes to the gap is from HSE06 made self-consistent with it.", "Coordinates of k are in the reciprocal axes of the conventional cell."], "values": {"band_gap_eV": 3.75, "gap_type": "indirect", "valence_top_at": "zone-boundary point k = (0, 1, 0)", "conduction_bottom_at": "zone-boundary point k = (0, 1, 0.5)", "least_direct_gap_eV": 3.81, "least_direct_gap_at": "zone-boundary point k = (0.5, 0.5, 0)", "band_gap_with_spin_orbit_eV": 3.7, "least_direct_gap_with_spin_orbit_eV": 3.73}, "structure": {"cell": {"a": 6.027, "b": 10.428, "c": 6.04, "beta": 108.7}, "sites": [["Ga", "2a", 0, 0, 0], ["Ir", "2a", 0, 0.3333, 0], ["Cl", "4c", 0.2211, 0.1689, 0.2328], ["Cl", "4c", 0.2464, 0.4897, 0.2308], ["Cl", "4c", 0.2467, 0.3416, 0.7695]], "relaxed_in": "r²SCAN+rVV10", "starting_structure": "a guess, made by putting other elements into another crystal's structure, and relaxing or resizing it with learned potentials"}, "ground_state": {"method": "r²SCAN+rVV10", "program": "dft", "energy_above_hull_meV_per_atom": 0, "band_gap_eV": 2.55, "band_gap_with_spin_orbit_eV": 2.5, "magnetic_order": "none"}, "run_times": {"this_property": ["HSE06 single point with band energies, 2 runs (8 atoms): 13 s (3×3×3 k-mesh, bands at 4 k-points) and 28 s (63 k-points, bands at 9 k-points) on 16 vCPUs (Intel Xeon).", "HSE06+SOC single point with band energies (8 atoms, 3×3×3 k-mesh, bands at 4 k-points): 2.0 min on 16 vCPUs (Intel Xeon).", "Together these used 42 vCPU-minutes."]}}